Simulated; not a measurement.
{"fragment": "C2H5", "formula": "C2H5", "covered_by": "PhMe*, 2 in the cell, or 1.1 a nm²", "abbreviations": {"PhMe": "toluene, C7H8"}, "face": "Mo(110)", "about": "Part of a network of reactions for the thermal atomic layer deposition of Mo on itself. The slab was cut from the crystal at rev-vdW-DF2's lattice (a = 3.149 Å), and is 6.7 Å thick, with its lowest 50% of atoms held. In rev-vdW-DF2's tests of this slab with Cl, CO and an adatom, a finer k-mesh than the energies' moved an energy of adsorption by up to 0.03 eV (1.5%), a wider cell (where the site was the same) by 0.02 eV (0.8%), and more held layers by 0.02 eV (0.9%), where the percentages are of those energies' mean size. ", "method": "Plane-wave PAW DFT in our DFT code. rev-vdW-DF2 made the structures and vibrations, from starts that learned potentials proposed, and r²SCAN+rVV10, optB88-vdW and RPBE are single points on those structures. optB88-vdW is close kin to rev-vdW-DF2, so their agreement shows little. RPBE has no dispersion, so it binds large fragments too weakly, to the slab and to each other. A star marks what is adsorbed. Energies are electronic, with no zero-point energy unless they say so. PET-MAD ran with D3 dispersion. The slab is Mo100, with its lowest 50 atoms held, in a cell of 1.75 nm² by 25 Å, with a dipole correction. Its k-mesh is 2×2 shifted for structures and 3×3 for energies, which are extrapolated from a Gaussian smearing of 0.2 eV. Each energy had a search for lower electronic states. rev-vdW-DF2's also tested for a magnet, and the other methods have spin only where it found one. In a bond or a structure the slab's atoms are marked (s) and the layer's (l), and z is from the slab's highest atom under the layer alone. Atoms count as bonded within 1.22 times the sum of their covalent radii plus 0.1 Å, and hollows of different stacking aren't told apart. Wavenumbers are with the slab held still, so by the reduced mass the stretch of a bond to one of its atoms is too low, by up to about half where that atom is much the lighter. The layer is held still too, so the stretch of a heavy atom's bond to one of its light atoms can be several times too low. The layer's copies are spectators, and whatever the equation names is added to them. Every structure has that same count, which stay whole on the slab but are arranged anew, and its energy is taken against the layer alone, as its own search arranged it, which needn't be the lowest way. What is added can squeeze the spectators into the rest of a small cell, which can cost more than on a wide face at this coverage. Only a metal atom that is added, bare or in a complex, may bond to spectators, and not if one of its ligands is their like. Any other bond to one counts as another species, and so as another step. Whether such a layer would form, or last at a process's temperature, isn't tested here.", "the_layer_alone_in_rev-vdW-DF2": {"copies_by_their_bonds": {"C to 1 Mo (×3); C to 2 Mo (×2); C to 3 Mo": 2}}, "known_errors": ["Against 9 binding energies of H, O and small molecules on Ru, Rh and Ir, derived from measurements, the mean absolute error was 0.33 eV (29% of the mean size) in rev-vdW-DF2, 0.49 (43%) in r²SCAN+rVV10, 0.33 (29%) in optB88-vdW and 0.29 (25%) in RPBE. In rev-vdW-DF2, all of them were too strong. RPBE's error is mostly that of NH₃ and two alkanes, which it binds too weakly or not at all. In rev-vdW-DF2, 7 differences between them of over 0.2 eV (0.61 on average) were 25% off, and 100% had the right sign. So rev-vdW-DF2 missed our pass mark (0.2 eV and 25%, with differences under 50% off and 85% right in sign). Trends between faces are barely tested. No measured case had a halogen, a precursor or a large ligand, or was on Mo or a compound.", "That check is of clean faces. Among spectators only two values were checked, water's binding among O on Ru and CO's barrier to burning among O on Rh (with 0.44 of a layer, against the measured 0.5), and the mean absolute error was 0.18 eV (20% of the mean size) in rev-vdW-DF2, 0.33 (37%) in r²SCAN+rVV10, 0.18 (21%) in optB88-vdW and 0.27 (30%) in RPBE. These are too few for a pass.", "A lower arrangement may exist. A fragment that is no step's reactant has seldom had such a start.", "Of 161 random states and tops on covered faces, a search twice as long from another seed found one lower by over 0.1 eV for 29 (18%), by 1.12 eV at most, and only a higher one for 25. It found one for 1 of the 2 that had none.", "In 14 random cases with no spin in the narrower cells, VASP's r²SCAN+rVV10 gave the saddles' heights over their two ends within 0.008 eV of this program's on average (1.0% of their mean size), and 0.04 eV at worst."], "search": "The learned potential PET-MAD relaxed 73 starts, and then 32 changes to the lowest. Some were set aside, as it bonded to a spectator (5 starts); a spectator broke up (2 starts); it broke up (1 start). Another learned potential relaxed the lowest again. DFT relaxed 4 of the proposed structures.", "reaction": "2 CH4(g) → C2H5* + 1.5 H2(g)", "its_energy_eV": {"covered": {"rev-vdW-DF2": 0.5, "r²SCAN+rVV10": 0.5, "optB88-vdW": 0.57, "RPBE": 1.46, "range": "0.96 eV, 127% of their mean size (0.07 eV without RPBE)", "signs": "agree"}, "clean": {"rev-vdW-DF2": 0.4, "r²SCAN+rVV10": 0.38, "optB88-vdW": 0.49, "RPBE": 1.32}}, "rise_from_the_clean_face_eV": {"rev-vdW-DF2": 0.1, "r²SCAN+rVV10": 0.12, "optB88-vdW": 0.08, "RPBE": 0.14, "range": "0.06 eV, 55% of their mean size (0.04 eV without RPBE)", "signs": "agree"}, "in_rev-vdW-DF2": {"bonded": "C to 3 Mo; H to 1 Mo (×3); C to 1 Mo", "bonded_on_the_clean_face": "C to 3 Mo; H to 1 Mo (×3); C to 1 Mo", "bonds_to_the_slab_Å": {"C1–Mo(s)": [2.27, 2.47, 2.48], "H2–Mo(s)": [2.17], "H3–Mo(s)": [2.17], "C4–Mo(s)": [2.55], "H5–Mo(s)": [2.08]}, "own_bonds_Å": {"C1–H2": 1.13, "C1–H3": 1.13, "C1–C4": 1.52, "C4–H5": 1.16, "C4–H6": 1.1, "C4–H7": 1.1}, "bader_charge_e": -0.53, "bader_charges_e": {"C1": -0.44, "H2": -0.03, "H3": -0.03, "C4": -0.03, "H5": -0.06, "H6": 0.03, "H7": 0.03}, "work_function_eV": {"the_layer_alone": 3.99, "with_it": 3.75}, "wavenumbers_cm-1": "125 158 241 252 272 402 611 924 946 1016 1135 1163 1272 1316 1378 1508 2326 2576 2591 2949 3018", "to_the_nearest_spectators_Å": ["H5–H(l) 2.48", "H7–H(l) 2.97"], "structure_Å": "C1 0.00 0.00 1.68; H2 0.00 1.10 1.96; H3 -1.04 -0.35 1.96; C4 1.03 -0.75 2.52; H5 1.80 -1.35 1.90; H6 1.66 -0.06 3.11; H7 0.57 -1.51 3.15; Mo(s) 0.28 1.70 -0.10; Mo(s) 1.22 -0.85 -0.03; Mo(s) -1.50 -0.83 -0.10; H(l) 4.24 -1.02 2.14; H(l) -0.56 -4.24 2.81"}, "notes": ["Some of the clean face's values are from a cell of another width."], "run_times": ["a search for a fragment's layers with the learned potential PET-MAD (175 atoms): 1,630 s on 16 vCPUs (AMD EPYC).", "anneals by molecular dynamics, and relaxations with a learned potential, and not DFT (130 atoms): 56 s on one shared H100.", "relaxations with a learned potential, and not DFT, 2 runs (130 to 137 atoms): 1 to 2 s each on one shared H100.", "rev-vdW-DF2 relaxation of a slab in our DFT code, 8 runs (130 to 137 atoms): 280 to 1,044 s each on 16 vCPUs (AMD EPYC, Intel Xeon).", "rev-vdW-DF2 single point on a slab in our DFT code, with a search for lower electronic states, 3 runs (130 to 137 atoms): 67 to 1,134 s each on 16 vCPUs (AMD EPYC, Intel Xeon).", "a search for a fragment's poses with the learned potential PET-MAD (107 atoms): 189 s on 16 vCPUs (AMD EPYC).", "a search for a fragment's poses among spectators with the learned potential PET-MAD (137 atoms): 376 s on 16 vCPUs (AMD EPYC).", "r²SCAN+rVV10 single point on a slab in our DFT code, with a search for lower electronic states, 2 runs (130 to 137 atoms): 254 to 367 s each on 16 vCPUs (AMD EPYC).", "optB88-vdW single point on a slab in our DFT code, with a search for lower electronic states, 2 runs (130 to 137 atoms): 108 to 346 s each on 16 vCPUs (AMD EPYC, Intel Xeon).", "RPBE single point on a slab in our DFT code, with a search for lower electronic states, 2 runs (130 to 137 atoms): 120 to 176 s each on 16 vCPUs (AMD EPYC, Intel Xeon).", "rev-vdW-DF2 force constants of an adsorbate by finite differences in our DFT code, 2 runs (137 atoms): 2,094 to 2,561 s each on 16 vCPUs (Intel Xeon)."]}